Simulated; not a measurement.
{"formula": "Ba2FeScO5", "space_group": "P2_1/m", "property": "band gap", "method": {"name": "HSE06, without phonons or spin–orbit coupling", "program": "dft", "known_error": "In our tests on 44 magnetic insulators of 3d metals, HSE06 missed the measured gap, mostly an edge of absorption, by 0.7 eV on average, and was usually too wide."}, "notes": ["Whether the gap is direct is judged in the zone of the magnetic cell, which is twice as large as the crystal's primitive cell and folds its bands.", "Excitations within a partly filled d shell can absorb light far below this gap.", "The remaining notes are on the crystal's structure and ground state.", "r²SCAN+U can choose the wrong magnetic order, or give one to a crystal that really has none."], "structure": {"cell": {"a": 7.171, "b": 5.888, "c": 7.311, "beta": 115.43}, "sites": [["Ba", "2e", 0.1383, 0.25, 0.3659], ["Ba", "2e", 0.6263, 0.25, 0.8837], ["Fe", "2e", 0.6673, 0.25, 0.3403], ["Sc", "2e", 0.1079, 0.25, 0.8786], ["O", "2a", 0, 0, 0], ["O", "2e", 0.384, 0.25, 0.1695], ["O", "2e", 0.791, 0.25, 0.6225], ["O", "4f", 0.2297, 0.004, 0.7445]], "relaxed_in": "r²SCAN+U (U = 2.5 eV on Fe)", "starting_structure": "a guess, made by putting other elements into another crystal's structure, and relaxing or resizing it with learned potentials"}, "values": {"band_gap_eV": 4.02, "gap_type": "direct", "least_direct_gap_eV": 4.02, "sizes_of_the_largest_moments_within_atomic_spheres_μB": {"Fe": 3.72, "O": 0.18}}, "ground_state": {"method": "r²SCAN+U", "program": "dft", "energy_above_hull_meV_per_atom": 0, "band_gap_eV": 2.93, "magnetic_order": "antiferromagnetic"}, "run_times": {"this_property": ["HSE06 single point with band energies (36 atoms, 18 k-points, bands at 6 k-points, spin-polarised): 71 s on 32 vCPUs (AMD EPYC)."]}}